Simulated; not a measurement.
{"formula": "Y6Ge2BiTe3", "space_group": "C2/m", "property": "relaxed structure and formation energy", "method": {"name": "r²SCAN+rVV10", "program": "dft"}, "notes": ["A learned potential took the relaxation's first steps, and DFT finished it. No distortion of lower symmetry was looked for, except any that an order of spins or orbitals brings, so the crystal may be unstable against one.", "The values with spin–orbit coupling rest on a further run, with no atom moved. All the others leave it out.", "The hull is built from a list of measured and predicted phases of these elements, in the same method. Most of those were relaxed by a learned potential and then loosely by DFT, which in a few left the potential's cell as it was.", "In our tests the cohesive energies of 22 transition metals missed by 0.4 eV per atom on average, and a compound carries its elements' errors in proportion.", "Without spin–orbit coupling, which lowers free atoms of Tl, Pb, Bi and Po, the cohesive energy is too high.", "The states at the Fermi level are averaged over about 0.1 eV.", "A label such as Y1 counts that element's sites, in the structure's order.", "The formation energy is relative to hcp Y (ferromagnetic in r²SCAN+rVV10, unlike the real metal; the moments lower that metal by about 40 meV per Y atom), diamond Ge, rhombohedral Bi and trigonal Te.", "Our list of phases has no other structure of this formula, so none was compared."], "values": {"formation_energy_eV_per_atom": -1.428, "energy_above_hull_meV_per_atom": 2, "cohesive_energy_eV_per_atom": 5.11, "band_gap_eV": 0.0, "states_at_fermi_level_per_eV_per_atom": 0.2, "unenhanced_sommerfeld_coefficient_mJ_per_K2_per_mol_of_atoms": 0.48, "density_g_per_cm3": 6.2, "volume_Å3_per_atom": 28.35, "magnetic_order": "none", "formation_energy_with_spin_orbit_eV_per_atom": -1.421, "band_gap_with_spin_orbit_eV": 0.0, "states_at_fermi_level_with_spin_orbit_per_eV_per_atom": 0.21, "dimensions_of_bonding": 3, "is_polar": false, "nearest_neighbours_Å": {"Y–Ge": 2.85, "Y–Bi": 3.05, "Y–Te": 3.07}, "neighbours": {"Y1": "2 Ge at 2.90 Å, 3 Te (1 at 3.09 and 2 at 3.20 Å) and 1 Bi at 3.10 Å", "Y2": "3 Ge (1 at 2.89 and 2 at 2.92 Å) and 3 Te at 3.20 Å", "Y3": "1 Ge at 2.85 Å, 2 Bi at 3.05 Å and 3 Te (2 at 3.07 and 1 at 3.20 Å)", "Ge": "6 Y at 2.85 to 2.92 Å [octahedron, angles 85 to 95°]", "Bi": "6 Y (4 at 3.05 and 2 at 3.10 Å) [octahedron, angles 83 to 97°]", "Te1": "6 Y (4 at 3.07 and 2 at 3.20 Å) [TeY₆ octahedron, angles 83 to 97°]", "Te2": "6 Y (1 at 3.09 and 5 at 3.20 Å) [TeY₆ octahedron, angles 82 to 96°]"}, "shortest_distances_of_other_pairs_Å": {"Y–Y": 3.94}, "lowest_mixture_of_other_formulas": [{"formula": "Y3GeTe2", "space_group": "C2/m", "share_of_atoms": 0.5, "formation_energy_eV_per_atom": -1.526, "structure_is_by_analogy": true}, {"formula": "Y2GeTe", "space_group": "R-3m", "share_of_atoms": 0.333, "formation_energy_eV_per_atom": -1.43, "structure_is_from": "Alexandria"}, {"formula": "YBi", "space_group": "Fm-3m", "share_of_atoms": 0.167, "formation_energy_eV_per_atom": -1.141, "structure_is_from": "the Materials Project"}], "energy_above_that_mixture_meV_per_atom": 2}, "structure": {"cell": {"a": 18.842, "b": 4.284, "c": 8.674, "beta": 103.64}, "sites": [["Y", "4i", 0.1692, 0, 0.1112], ["Y", "4i", 0.1745, 0, 0.5676], ["Y", "4i", 0.4879, 0, 0.7454], ["Ge", "4i", 0.3319, 0, 0.6642], ["Bi", "2a", 0, 0, 0], ["Te", "2c", 0, 0, 0.5], ["Te", "4i", 0.3373, 0, 0.166]], "relaxed_in": "r²SCAN+rVV10", "before_relaxation": {"source": "a calculated one from the Alexandria database", "space_group": "C2/m", "cell": {"a": 18.917, "b": 4.309, "c": 8.732, "beta": 103.51}, "sites": [["Y", "4i", 0.1696, 0, 0.1119], ["Y", "4i", 0.1741, 0, 0.5677], ["Y", "4i", 0.4879, 0, 0.7444], ["Ge", "4i", 0.3317, 0, 0.6637], ["Bi", "2a", 0, 0, 0], ["Te", "2c", 0, 0, 0.5], ["Te", "4i", 0.3374, 0, 0.1659]]}}, "notes_on_the_results": {"notes": ["Through its 3 Te, each Y shares edges with 3 Y, and corners with 9 Y (Y–Te–Y 82 to 180°). That count leaves out Ge and Bi.", "The relaxed crystal is itself among the listed phases, one from Alexandria.", "No lower state came from starting with parallel spins."], "on_the_method": {"known_error": "On compounds with a large volume per atom in our tests, it missed measured formation enthalpies by 0.06 eV per atom and volumes by 1.7% on average. Its competing phases and elements may have used any of our builds. Put on one zero, their energies agreed within 0.13 meV per atom in nine of ten, but about one magnetic run in fifty ended in another state."}}, "run_times": {"relaxation_and_ground_state": ["The learned potential PET-MAD, first guess at the structure, which DFT may not use (12 atoms): 14 s on 4 vCPUs (AMD EPYC).", "r²SCAN+rVV10 single point (12 atoms, 36 k-points, spin-polarised): 19 s on 4 vCPUs (AMD EPYC).", "r²SCAN+rVV10 single point, 4 runs (12 atoms): from 7 s (96 k-points, light settings) to 17 s (288 k-points) on 16 vCPUs (AMD EPYC), summing to 45 s.", "r²SCAN+rVV10 relaxation (12 atoms, 135 k-points, 5 steps): 18 s on 16 vCPUs (AMD EPYC).", "r²SCAN+rVV10 single point with band energies (12 atoms, 135 k-points, bands at 196 k-points): 22 s on 16 vCPUs (AMD EPYC).", "r²SCAN+rVV10 single point with density of states (12 atoms, 80 k-points, 640-point k-mesh for the density of states): 21 s on 16 vCPUs (AMD EPYC).", "r²SCAN+rVV10+SOC single point with density of states (12 atoms, 80 k-points, 640-point k-mesh for the density of states): 66 s on 16 vCPUs (AMD EPYC).", "Together these used 48 vCPU-minutes."]}}